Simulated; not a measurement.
{"formula": "CsPbCl3", "space_group": "Pm-3m", "property": "the elastic constants, and the bulk, shear and Young's moduli, in a hybrid", "method": {"name": "small strains in a hybrid, starting from the crystal as relaxed in r²SCAN0", "program": "dft", "run_in": "r²SCAN0", "as_run": ["The DFT code strained the relaxed crystal in r²SCAN0. Its stresses are corrected for a coarse k-mesh by runs of r²SCAN."], "in_general": "The crystal is strained slightly along each independent direction, in the hybrid that relaxed it and its own magnetic order. Each cell's atoms are relaxed on a coarse k-mesh, and r²SCAN's change of stress on a fine one corrects for that, except in a magnetic or correlated insulator, or where a strain nearly closes r²SCAN's gap. The moduli are Hill's means at 0 K. The DFT code relaxes the crystal and each strained cell's atoms, and gives the stresses. Our own scripts combine them and fit the constants."}, "notes": ["The DFT code strained the relaxed crystal in r²SCAN0. Its stresses are corrected for a coarse k-mesh by runs of r²SCAN."], "caution": "Some of these results are doubtful; see the notes after them.", "structure": {"cell": {"a": 5.67}, "sites": [["Cs", "1a", 0, 0, 0], ["Pb", "1b", 0.5, 0.5, 0.5], ["Cl", "3c", 0, 0.5, 0.5]], "relaxed_in": "r²SCAN0", "starting_structure": "a calculated one from the Materials Project"}, "values": {"bulk_modulus_in_GPa": 25, "shear_modulus_in_GPa": 11, "Young's_modulus_in_GPa": 28}, "notes_on_the_results": {"notes": ["Elastic constants in GPa (atoms relaxed under strains of about 1%): C₁₁ = 57.3, C₁₂ = 8.4, C₄₄ = 5.5.", "A polycrystal, by Hill's mean: bulk modulus 24.7 GPa, shear modulus 10.6 GPa, Young's modulus 27.7 GPa, Poisson's ratio 0.31. The crystal is so anisotropic that the mean is only a rough guide, since Reuss's and Voigt's bounds put the shear modulus between 8.0 and 13.1 GPa.", "Held at the hybrid's lattice and not its own, and with its atoms relaxed, r²SCAN gives a bulk modulus of 24.9 GPa and a shear modulus of 10.5 GPa."]}, "run_times": {"this_calculation": ["r²SCAN relaxation in a fixed cell for the elastic constants, 3 runs (5 atoms, 5×5×5 k-mesh, 1 step): 5 to 6 s each on 4 vCPUs, summing to 16 s.", "r²SCAN0 relaxation in a fixed cell for the elastic constants, 2 runs (5 atoms, 32 k-points, 1 step): 18 to 25 s each on 16 vCPUs (AMD EPYC).", "r²SCAN single point for the elastic constants, 4 runs (5 atoms): from 2 s (32 k-points) to 3 s (5×5×5 k-mesh) on 4 vCPUs (AMD EPYC), summing to 11 s.", "Together these used 13 vCPU-minutes."]}}